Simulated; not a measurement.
{"formula": "Ag2CO3", "space_group": "P2_1/m", "property": "electronic permittivity and Born charges", "method": {"name": "HSE06 perturbation theory, with the ions held, on the structure from r²SCAN", "program": "dft", "known_error": "In our tests of HSE06 on 19 crystals without moments, the electronic permittivity was typically 2% from the measured one, and at worst 35% too low."}, "notes": ["The indices and the reflectance, at normal incidence, hold well below the gap and above the vibrations, and the polarisability is by Clausius and Mossotti's relation. A single permittivity is a mean over directions, and the single index and the reflectance follow from the mean electronic permittivity. The principal indices are listed lowest first, and the birefringence is their spread.", "Tensors have x along a and y in the plane of a and b, and a Born tensor is that of the atom at its site's listed position, with a row for each direction of the field. An element's sites are numbered in the structure's order.", "The structure's stability wasn't tested in HSE06.", "The remaining notes are on the crystal's structure and ground state.", "r²SCAN puts Cu's and Ag's filled d levels too high, so such a compound's gap is typically 0.8 to 1.5 eV too narrow, and can close."], "caution": "Some of these results are doubtful; see the notes after them.", "values": {"electronic_permittivity": 3.81, "refractive_index": 1.95, "principal_refractive_indices": [1.848, 1.993, 2.012], "birefringence": 0.164, "reflectance_below_the_gap": 0.104, "electronic_polarisability_Å3_per_formula_unit": 8.67, "electronic_permittivity_tensor": [[3.53, 0, 0.22], [0, 4.05, 0], [0.22, 0, 3.86]], "born_charges_e": [{"site": "Ag", "mean": 1.35, "tensor": [[1.05, -0.04, 0.11], [-0.11, 1.51, -0.21], [0.07, -0.29, 1.5]]}, {"site": "C", "mean": 2.23, "tensor": [[0.84, 0, 0.97], [0, 3.41, 0], [0.91, 0, 2.44]]}, {"site": "O1", "mean": -1.6, "tensor": [[-1.07, 0, -0.66], [0, -1.5, 0], [-0.61, 0, -2.24]]}, {"site": "O2", "mean": -1.66, "tensor": [[-0.93, 0.21, -0.26], [0.31, -2.47, 0.8], [-0.22, 0.46, -1.59]]}]}, "structure": {"cell": {"a": 3.181, "b": 9.642, "c": 4.904, "beta": 93.62}, "sites": [["Ag", "4f", 0.236, 0.0716, 0.2007], ["C", "2e", 0.797, 0.25, 0.7148], ["O", "2e", 0.9738, 0.25, 0.9603], ["O", "4f", 0.2906, 0.6348, 0.4068]], "relaxed_in": "r²SCAN", "starting_structure": "a measured one from the Crystallography Open Database"}, "ground_state": {"method": "r²SCAN", "program": "dft", "energy_above_hull_meV_per_atom": 0, "magnetic_order": "none"}, "notes_on_the_results": {"notes": ["Where the gap without exact exchange is narrow or closed, as it is here, HSE06's electronic permittivity can be far off."]}, "run_times": {"this_property": ["HSE06 single point (12 atoms, 36 k-points): 38 s on 16 vCPUs (Intel Xeon).", "HSE06 DFPT permittivity and Born charges with their ground state (12 atoms, 36 k-points): 3.2 min on 16 vCPUs (AMD EPYC).", "Together these used 61 vCPU-minutes."]}}